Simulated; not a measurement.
{"material": "amorphous Mg₄₅Hf₃₁Zr₂₄ oxide", "nominal_atomic_percent": {"Hf": 12.16, "Mg": 17.65, "O": 60.78, "Zr": 9.41}, "how_its_cells_were_made": "The learned potential PET-MAD-S 1.6 cooled 6 melts of about 99 atoms (starting temperature 3900 to 4500 K) at 86 to 99 K/ps, with its pressure corrected to DFT's, to 45% of their starting temperature, and then to 300 K in a few ps. VASP, in r²SCAN+rVV10 without spin, then relaxed each glass's atoms and volume at 0 K. Springs kept the hot anions from pairing. So fast a quench leaves more disorder than a real glass has, and the composition may really crystallise or unmix.", "cell": "Number 5 of 6. One cell's values scatter about the glass's.", "atoms_in_the_cell": {"Hf": 12, "Mg": 17, "O": 59, "Zr": 9}, "structure": {"method": "A learned potential's quench, last relaxed in r²SCAN+rVV10 by our DFT code.", "cubic_cell_side_angstrom": 10.518, "positions_angstrom": {"Hf": [[6.95, 5.39, 7.36], [1.38, 9.77, 2.85], [3.05, 1.68, 1.58], [5.68, 9.87, 6.42], [5.91, 4.38, 1.94], [0.5, 6.76, 2.25], [8.6, 10.49, 7.82], [5.67, 2.28, 7.71], [3.43, 1.5, 5.28], [6.29, 6.67, 4.33], [0.64, 4.53, 4.91], [9.37, 7.58, 5.15]], "Mg": [[9.56, 9.28, 0.49], [1.97, 7.82, 10.18], [6.45, 8.0, 8.97], [0.98, 0.53, 9.93], [0.71, 8.75, 7.81], [0.67, 3.59, 0.17], [5.84, 1.6, 3.33], [9.79, 2.94, 7.87], [4.0, 4.29, 5.81], [7.51, 8.5, 2.05], [4.59, 9.55, 3.27], [0.27, 0.45, 5.77], [2.02, 2.61, 8.01], [7.95, 2.25, 5.6], [3.02, 4.35, 2.98], [8.96, 4.58, 2.56], [1.97, 7.31, 4.86]], "O": [[0.68, 3.9, 6.88], [9.4, 2.84, 1.2], [4.52, 2.96, 2.6], [7.51, 3.5, 7.03], [5.33, 6.24, 8.37], [5.7, 7.97, 2.64], [6.07, 3.79, 9.15], [5.13, 8.13, 5.41], [7.11, 4.99, 3.39], [1.88, 1.24, 6.44], [3.88, 8.6, 0.25], [5.53, 0.87, 9.34], [3.91, 3.44, 7.77], [0.5, 2.19, 9.18], [5.09, 2.67, 5.63], [9.88, 9.25, 6.44], [6.93, 0.93, 6.73], [1.13, 0.71, 1.43], [7.61, 5.02, 0.78], [7.82, 6.41, 5.88], [2.23, 6.49, 1.14], [3.04, 1.28, 10.15], [7.82, 6.6, 8.74], [0.22, 6.33, 6.1], [9.9, 9.87, 9.21], [4.82, 8.8, 8.04], [2.98, 8.38, 3.17], [8.01, 1.4, 9.35], [6.92, 9.03, 0.05], [2.02, 4.36, 9.26], [9.94, 3.26, 3.96], [7.29, 9.05, 7.46], [1.97, 9.53, 9.07], [9.35, 4.35, 9.21], [6.69, 2.53, 1.22], [2.93, 6.63, 8.75], [4.61, 5.66, 3.19], [0.44, 8.21, 3.9], [9.76, 5.94, 3.76], [1.75, 5.73, 3.64], [2.54, 3.38, 4.71], [4.75, 5.42, 0.63], [8.45, 10.47, 1.64], [0.03, 0.34, 3.88], [7.84, 8.09, 3.97], [2.86, 0.61, 3.43], [0.27, 7.05, 9.08], [2.31, 8.26, 6.54], [2.13, 3.36, 1.53], [5.41, 5.62, 5.96], [4.29, 0.66, 7.15], [5.13, 0.37, 1.79], [0.81, 8.65, 1.24], [2.72, 5.69, 6.27], [5.13, 0.24, 4.65], [9.04, 7.53, 1.21], [7.71, 1.71, 3.78], [9.42, 1.44, 6.67], [10.35, 5.26, 1.1]], "Zr": [[1.26, 5.69, 7.85], [9.12, 6.2, 10.19], [9.37, 1.53, 2.74], [7.93, 3.25, 10.24], [4.05, 4.89, 9.31], [4.01, 7.14, 1.73], [3.85, 10.08, 9.33], [4.0, 7.19, 6.95], [6.67, 0.45, 0.44]]}}, "density": {"method": "The volume that VASP's r²SCAN+rVV10 gave after the learned potential's quench.", "known_error": "It was 4% from the measured density (root mean square) in 45 oxide glasses and dense films.", "g_per_cm3": 6.16}, "thermal_conductivity": {"method": "Calculated by the harmonic theory of Allen and Feldman, in r²SCAN+rVV10 without spin, by our plane-wave PAW DFT code. That relaxed the cell's atoms again at its volume, to 0.003 eV/Å, and found its force constants by perturbation theory, at 500 eV and Γ. They were interpolated to 4×4×4 wavevectors, with the long-ranged forces of the Born charges. A mode's diffusivity sums its couplings to the others by the heat flux, and we gave that sum's delta function a Gaussian's standard deviation of 1.2 meV, which is four spacings of the lower half of the modes. The modes have Bose–Einstein statistics, and the structure is frozen at every temperature. Anharmonicity, the long free paths of sound waves, any electrons' heat and a film's interfaces are left out.", "known_error": "It usually reads low, and it failed its check on films. For about 55 bulk oxide glasses at room temperature, it gave a median 0.8 of the measured value, and 0.65 to 1.1 for eight in ten. About a quarter of those were measured as diffusivities, which we multiplied by our own heat capacities. For 19 oxide and nitride films the median was 0.8 too, but that range was 0.5 to 1.6, and it predicted the changes between one laboratory's films no better than assuming none. In–Zn and In–Ga–Zn oxides read 0.45 to 0.75, and no oxide of Hf or Zr could be checked. Other temperatures are nearly unchecked, and the cold values can be much lower still, as Si₃N₄'s was at 100 K.", "at_300_k_w_per_m_k": 0.965, "along_x_y_and_z_at_300_k_w_per_m_k": [0.963, 0.992, 0.941], "by_temperature_w_per_m_k": {"100 K": 0.439, "150 K": 0.641, "200 K": 0.789, "250 K": 0.893, "300 K": 0.965, "400 K": 1.05, "500 K": 1.1, "600 K": 1.13}}, "dielectric_response": {"method": "Perturbation theory in r²SCAN+rVV10 by our DFT code, on a shifted 2×2×2 mesh, with the ions' part from the harmonic modes at Γ. One soft mode can dominate that part in a cell.", "known_error": "These weren't themselves checked against measurements. In 356 oxide cells both constants were a median 2% above those of a method in VASP, whose static constant erred by about 25% against measured oxides. That one was 1.6 to 1.8 times too high for five of nine films with much La or Zr, and only 0.4 to 0.6 of the four highest measured constants, those of Nb₂O₅, SrTa₂O₆, LaLuO₃ and a bismuth borate.", "electronic_dielectric_constant": 3.89, "static_dielectric_constant": 17.9, "mean_born_charges_e": {"Hf": 4.68, "Mg": 2.11, "O": -2.3, "Zr": 4.88}}, "run_times": ["r²SCAN+rVV10 relaxation, perturbation theory with a field and Allen–Feldman sums in our DFT code (97 atoms): 565 s on 16 vCPUs (AMD EPYC)."]}